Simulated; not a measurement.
{"formula": "FeNi5Pt2", "space_group": "I4/mmm", "property": "relaxed structure and formation energy", "method": {"name": "r²SCAN", "program": "dft", "known_error": "On magnetic metals in our tests, it missed measured formation enthalpies by 0.08 eV per atom and volumes by 2% on average. Its competing phases and elements may have used any of our builds. Put on one zero, their energies agreed within 0.13 meV per atom in nine of ten, but about one magnetic run in fifty ended in another state."}, "notes": ["A learned potential took the relaxation's first steps, and DFT finished it. No distortion of lower symmetry was looked for, except any that an order of spins or orbitals brings, so the crystal may be unstable against one.", "The values with spin–orbit coupling rest on a further run, with no atom moved and the spins started along c. All the others leave it out.", "The hull is built from a list of measured and predicted phases of these elements, in the same method. Most of those were relaxed by a learned potential and then loosely by DFT, which in a few left the potential's cell as it was.", "In our tests the cohesive energies of 22 transition metals missed by 0.4 eV per atom on average, and a compound carries its elements' errors in proportion.", "The states at the Fermi level are averaged over about 0.1 eV.", "A label such as Ni1 counts that element's sites, in the structure's order.", "The formation energy is relative to ferromagnetic bcc Fe, ferromagnetic fcc Ni and fcc Pt.", "r²SCAN puts the magnetic metals Cr, Fe and Co too low in energy beside many of their compounds, so one that has been made can seem unstable, most of all where that element is among its competing phases. In our tests, the formation energies of CoSb, Co₂P, Zr₂Co, HfCo₂, FeGe, FeSi and Cr₃Si lay about 0.1 to 0.2 eV per atom above measured ones, but those of Pt's alloys with Cr or Fe (CrPt₃, FePt, FePt₃ and Fe₃Pt) lay about as far below.", "r²SCAN can give a metal moments that are too large, or that the real one lacks, and can choose the wrong order."], "structure": {"cell": {"a": 3.71, "c": 14.017}, "sites": [["Fe", "2a", 0, 0, 0], ["Ni", "2b", 0, 0, 0.5], ["Ni", "8g", 0, 0.5, 0.116], ["Pt", "4e", 0, 0, 0.2535]], "relaxed_in": "r²SCAN", "before_relaxation": {"source": "a calculated one from the Alexandria database", "space_group": "I4/mmm", "cell": {"a": 3.731, "c": 14.223}, "sites": [["Fe", "2a", 0, 0, 0], ["Ni", "2b", 0, 0, 0.5], ["Ni", "8g", 0, 0.5, 0.1159], ["Pt", "4e", 0, 0, 0.253]]}}, "values": {"formation_energy_eV_per_atom": -0.101, "energy_above_hull_meV_per_atom": 65, "cohesive_energy_eV_per_atom": 5.01, "band_gap_eV": 0.0, "states_at_fermi_level_per_eV_per_atom": 0.8, "unenhanced_sommerfeld_coefficient_mJ_per_K2_per_mol_of_atoms": 1.89, "density_g_per_cm3": 12.73, "volume_Å3_per_atom": 12.06, "magnetic_order": "ferromagnetic", "kind_of_order_is_decided_in_this_method": true, "net_moment_μB_per_formula_unit": 7.33, "formation_energy_with_spin_orbit_eV_per_atom": -0.097, "band_gap_with_spin_orbit_eV": 0.0, "states_at_fermi_level_with_spin_orbit_per_eV_per_atom": 0.83, "dimensions_of_bonding": 3, "is_polar": false, "nearest_neighbours_Å": {"Fe–Ni": 2.47, "Ni–Ni": 2.47, "Ni–Pt": 2.6}, "neighbours": {"Fe": "12 Ni (8 at 2.47 and 4 at 2.62 Å) [cuboctahedron]", "Ni1": "8 Ni at 2.47 Å and 4 Fe at 2.62 Å [cuboctahedron]", "Ni2": "2 Fe at 2.47 Å, 6 Ni (2 at 2.47 and 4 at 2.62 Å) and 4 Pt (2 at 2.60 and 2 at 2.67 Å) [cuboctahedron]", "Pt": "8 Ni (4 at 2.60 and 4 at 2.67 Å) and 4 Pt at 2.63 Å [cuboctahedron]"}, "shortest_distances_of_other_pairs_Å": {"Fe–Pt": 3.55, "Fe–Fe": 3.71}, "lowest_mixture_of_other_formulas": [{"formula": "Ni3Pt", "space_group": "Pm-3m", "share_of_atoms": 0.5, "formation_energy_eV_per_atom": -0.09, "structure_is_from": "the Materials Project"}, {"formula": "FeNi2Pt", "space_group": "P4/mmm", "share_of_atoms": 0.5, "formation_energy_eV_per_atom": -0.242, "structure_is_from": "Alexandria"}], "energy_above_that_mixture_meV_per_atom": 65}, "notes_on_the_results": {"notes": ["Another structure of this formula, one from Alexandria in space group Pbam, lies 63 meV per atom below the crystal. That structure has a formation energy of −0.164 eV per atom and 12.1 Å³ per atom, and is listed with 16 atoms in its primitive cell. On its own mesh of k-points, that structure's gap is zero in r²SCAN."]}, "run_times": {"relaxation_and_ground_state": ["The learned potential PET-OMat, first guess at the structure, which DFT may not use (8 atoms): 8 s on 4 vCPUs (AMD EPYC).", "r²SCAN single point, 7 runs: from 14 s (8 atoms, 100 k-points, spin-polarised) to 36 s (8 atoms, 512 k-points, spin-polarised, light settings) on 4 vCPUs, summing to 2.4 min.", "r²SCAN single point, 5 runs (spin-polarised): from 14 s (16 atoms, 256 k-points, light settings) to 26 s (16 atoms, 288 k-points, light settings) on 16 vCPUs (AMD EPYC), summing to 1.7 min.", "r²SCAN relaxation, 3 runs (spin-polarised): from 11 s (8 atoms, 400 k-points, 5 steps) to 34 s (16 atoms, 484 k-points, 6 steps) on 16 vCPUs, summing to 72 s.", "r²SCAN single point with band energies (8 atoms, 1,125 k-points, bands at 223 k-points, spin-polarised): 12 s on 16 vCPUs (AMD EPYC).", "r²SCAN single point with density of states (8 atoms, 243 k-points, 1,944-point k-mesh for the density of states, spin-polarised): 12 s on 16 vCPUs (Intel Xeon).", "r²SCAN+SOC single point with density of states (8 atoms, 243 k-points, 1,944-point k-mesh for the density of states): 21 s on 16 vCPUs (AMD EPYC).", "Together these used 69 vCPU-minutes."]}}